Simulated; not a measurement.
{"formula": "Zr6MoIr5", "space_group": "Cmmm", "property": "plasma frequency and Fermi velocity", "method": {"name": "r²SCAN", "program": "The DFT code and BoltzTraP2 26.3.1", "known_error": "In our tests on 28 metals, its plasma frequencies missed the measured ones by 13% in the median and were mostly too high, most of all in the magnets Fe and FeSn, at 1.7 and 2.6 times the measured."}, "notes": ["BoltzTraP2 interpolated the bands from 2800 irreducible k-points. The sums over the Fermi surface are at 300 K, without spin–orbit coupling. The plasma frequency is Drude's, unscreened. All electrons are taken to have one mean free path λ, which isn't calculated. Correlations that make electrons heavier are left out."], "values": {"plasma_frequency_eV": 4.83, "rms_fermi_velocity_1e5_m_per_s": 5.42, "resistivity_times_mean_free_path_1e-16_ohm_m2": 11.8, "lowest_plasma_frequency_eV": 4.51, "highest_plasma_frequency_eV": 5.35, "resistivity_times_mean_free_path_along_best_axis_1e-16_ohm_m2": 9.63, "resistivity_times_mean_free_path_along_worst_axis_1e-16_ohm_m2": 13.6}, "structure": {"cell": {"a": 4.617, "b": 13.853, "c": 6.699}, "sites": [["Zr", "4k", 0, 0, 0.25], ["Zr", "8n", 0, 0.3335, 0.251], ["Mo", "2b", 0.5, 0, 0], ["Ir", "2c", 0.5, 0, 0.5], ["Ir", "4i", 0, 0.1674, 0], ["Ir", "4j", 0, 0.1679, 0.5]], "relaxed_in": "r²SCAN", "starting_structure": "a calculated one from the Alexandria database"}, "ground_state": {"method": "r²SCAN", "program": "dft", "energy_above_hull_meV_per_atom": 43, "magnetic_order": "none"}, "notes_on_the_results": {"notes": ["The plasma frequency is 5.35 eV along c, 4.59 along b and 4.51 along a, with a root mean square of 4.83. On their own k-mesh, these sums have 0.54 states per eV and atom at the Fermi level.", "The resistivity times λ is 9.63 × 10⁻¹⁶ Ω m² along c, 13.2 along b and 13.6 along a, with a harmonic mean of 11.8."]}, "run_times": {"this_property": ["r²SCAN single point with band energies, 12 runs (12 atoms, 192 k-points): from 10 s (bands at 72 k-points) to 39 s (bands at 933 k-points) on 16 vCPUs (AMD EPYC), summing to 4.8 min.", "BoltzTraP2, band interpolation and Boltzmann transport, 5 runs (12 atoms): from 2 s (8 bands, 72 irreducible k-points) to 42 s (9 bands, 2,800 irreducible k-points) on 4 vCPUs (AMD EPYC), summing to 65 s.", "Together these used 81 vCPU-minutes."]}}